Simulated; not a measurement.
{"formula": "YGeBi", "space_group": "Cmcm", "property": "electric field gradients and quadrupole couplings", "method": {"name": "r²SCAN+rVV10", "program": "dft", "known_error": "In our tests on 74 crystals, 83 quadrupole couplings of various elements lay typically 10% from the measured ones, and within 25% four times in five, though small ones can be far off."}, "notes": ["The gradients are for atoms at rest. Vzz is the tensor's principal value of largest size. A coupling is the size of eQVzz/h, for the isotope's tabulated quadrupole moment Q (Stone, IAEA, INDC(NDS)-0833, 2021, and for Bi arXiv:2503.19488). The gradients are calculated with harder PAW data than usual, which can change the gradients at elements other than Bi by about a tenth.", "Spin–orbit coupling is left out, which can move the gradients at and beside Bi. In our tests it moved some heavy elements' by next to nothing, and Bi's in Bi₂Se₃ by over half."], "caution": "Some of these results are doubtful; see the notes after them.", "values": {"sites": {"Y": {"Vzz_1e21_V_per_m2": -1.84, "asymmetry": 0.13}, "Ge": {"Vzz_1e21_V_per_m2": -9.37, "asymmetry": 0.14, "isotope": "73Ge", "quadrupole_coupling_size_MHz": 44.4, "highest_NQR_line_MHz": 7.39}, "Bi": {"Vzz_1e21_V_per_m2": -65.6, "asymmetry": 0.17, "Vzz_axis": "along b", "isotope": "209Bi", "quadrupole_coupling_size_MHz": 669, "highest_NQR_line_MHz": 111}}}, "structure": {"cell": {"a": 4.438, "b": 16.52, "c": 4.141}, "sites": [["Y", "4c", 0, 0.0947, 0.25], ["Ge", "4c", 0, 0.4507, 0.25], ["Bi", "4c", 0, 0.7465, 0.25]], "relaxed_in": "r²SCAN+rVV10", "starting_structure": "a calculated one from the Alexandria database"}, "ground_state": {"method": "r²SCAN+rVV10", "program": "dft", "energy_above_hull_meV_per_atom": 82, "magnetic_order": "none"}, "notes_on_the_results": {"notes": ["By Löwdin's projections, Bi's p orbital along the axis of Vzz holds 1.33 electrons, and the two across it 0.99 each on average. These counts move charge from anions to cations, so they compare only between sites with like neighbours, and to about 0.03 electron. In our tests such counts followed large changes of a gradient, but not always those of about 10%.", "At Y and Ge, a coarser mesh of k-points may change the gradient by up to a quarter, or by 0.04 × 10²¹ V/m² where it is small."]}, "run_times": {"this_property": ["r²SCAN+rVV10 single point with electric field gradients, 2 runs (6 atoms, 800 eV cutoff): 30 s (1,200 k-points) and 51 s (2,500 k-points) on 16 vCPUs (AMD EPYC).", "r²SCAN+rVV10 single point (6 atoms, 576 k-points): 23 s on 4 vCPUs (AMD EPYC).", "Together these used 23 vCPU-minutes."]}}